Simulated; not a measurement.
{"material": "amorphous B₆₃Al₃₇ oxynitride with 24% N", "nominal_atomic_percent": {"Al": 15.82, "B": 26.93, "N": 13.74, "O": 43.51}, "how_its_cells_were_made": "The learned potential PET-MAD-S 1.6 cooled 6 melts of about 102 atoms (starting temperature 3200 to 3700 K) at 89 to 100 K/ps, with its pressure corrected to DFT's, to 45% of their starting temperature, and then to 300 K in a few ps. VASP, in r²SCAN+rVV10 without spin, then relaxed each glass's atoms and volume at 0 K. Springs kept the hot anions from pairing. So fast a quench leaves more disorder than a real glass has, and the composition may really crystallise or unmix.", "cell": "Number 5 of 6. One cell's values scatter about the glass's.", "atoms_in_the_cell": {"Al": 17, "B": 27, "N": 14, "O": 45}, "structure": {"method": "A learned potential's quench, last relaxed in r²SCAN+rVV10 by our DFT code.", "cubic_cell_side_angstrom": 10.393, "positions_angstrom": {"Al": [[9.23, 2.14, 4.98], [4.31, 5.57, 4.41], [3.18, 0.2, 6.61], [0.64, 5.04, 0.67], [0.58, 1.92, 7.15], [5.96, 2.7, 4.62], [4.58, 3.95, 9.72], [8.72, 4.99, 2.94], [1.11, 8.51, 2.32], [9.8, 9.55, 6.83], [9.94, 4.28, 8.07], [3.26, 10.36, 0.88], [7.64, 5.16, 0.31], [10.16, 4.87, 5.26], [1.0, 0.13, 4.62], [9.22, 7.98, 4.16], [3.1, 3.75, 2.35]], "B": [[5.76, 4.27, 2.38], [8.34, 0.21, 0.79], [7.18, 4.29, 8.65], [8.1, 6.52, 8.87], [3.14, 2.26, 8.36], [7.2, 1.18, 2.68], [3.56, 6.76, 8.63], [5.58, 9.5, 6.87], [5.67, 7.69, 5.32], [5.87, 10.04, 1.2], [1.77, 8.13, 7.2], [8.97, 8.33, 1.54], [5.38, 1.23, 7.98], [7.65, 8.09, 6.72], [2.53, 6.46, 2.34], [2.18, 4.56, 8.72], [3.46, 1.76, 4.5], [7.54, 0.1, 7.8], [9.8, 6.99, 7.31], [0.41, 0.11, 0.72], [4.69, 8.56, 9.87], [2.37, 4.77, 6.09], [9.52, 1.1, 9.28], [2.33, 2.73, 0.25], [7.13, 2.49, 7.03], [9.68, 0.93, 2.78], [7.16, 8.27, 0.01]], "N": [[10.28, 0.72, 5.94], [6.82, 1.38, 7.88], [5.93, 8.98, 0.14], [6.31, 4.24, 9.73], [0.36, 8.03, 7.3], [8.46, 7.31, 7.75], [7.45, 6.91, 10.09], [7.09, 0.32, 1.59], [6.93, 9.33, 7.27], [2.7, 3.27, 9.37], [9.66, 0.27, 1.56], [8.45, 5.0, 8.93], [2.34, 1.58, 7.48], [4.75, 0.08, 7.48]], "O": [[7.03, 4.77, 2.08], [6.28, 2.05, 3.08], [2.93, 1.66, 0.71], [1.81, 6.14, 1.24], [4.7, 10.32, 1.82], [4.57, 2.29, 8.49], [8.34, 9.01, 0.4], [1.9, 4.38, 7.35], [1.56, 9.95, 1.35], [7.41, 2.3, 5.64], [3.42, 5.4, 9.05], [10.21, 7.85, 1.37], [5.13, 7.02, 4.28], [0.34, 1.38, 3.5], [3.05, 2.56, 3.52], [8.46, 1.23, 3.42], [5.02, 8.79, 5.83], [2.61, 7.22, 7.81], [2.21, 9.18, 6.46], [2.57, 7.72, 2.8], [5.46, 4.28, 3.79], [8.91, 0.06, 8.12], [3.18, 5.41, 3.01], [7.01, 3.79, 7.35], [10.04, 5.69, 6.86], [9.21, 3.76, 4.08], [1.5, 4.85, 5.06], [1.7, 3.59, 1.19], [8.28, 8.21, 2.69], [0.34, 0.41, 9.8], [9.43, 6.19, 4.1], [6.82, 7.24, 5.91], [10.02, 3.3, 6.36], [4.54, 2.0, 5.3], [0.38, 8.98, 3.89], [3.7, 5.02, 5.92], [9.98, 2.34, 8.61], [4.72, 3.98, 1.49], [8.43, 1.15, 10.13], [2.73, 0.62, 4.84], [8.7, 8.68, 5.69], [4.66, 7.39, 9.12], [9.37, 4.97, 1.29], [0.85, 4.91, 9.31], [3.53, 9.25, 9.99]]}}, "density": {"method": "The volume that VASP's r²SCAN+rVV10 gave after the learned potential's quench.", "known_error": "It was 4% from the measured density (root mean square) in 45 oxide glasses and dense films.", "g_per_cm3": 2.47}, "thermal_conductivity": {"method": "Calculated by the harmonic theory of Allen and Feldman, in r²SCAN+rVV10 without spin, by our plane-wave PAW DFT code. That relaxed the cell's atoms again at its volume, to 0.003 eV/Å, and found its force constants by perturbation theory, at 500 eV and Γ. They were interpolated to 4×4×4 wavevectors, with the long-ranged forces of the Born charges. A mode's diffusivity sums its couplings to the others by the heat flux, and we gave that sum's delta function a Gaussian's standard deviation of 1.9 meV, which is four spacings of the lower half of the modes. The modes have Bose–Einstein statistics, and the structure is frozen at every temperature. Anharmonicity, the long free paths of sound waves, any electrons' heat and a film's interfaces are left out.", "known_error": "It usually reads low, and it failed its check on films. For about 55 bulk oxide glasses at room temperature, it gave a median 0.8 of the measured value, and 0.65 to 1.1 for eight in ten. About a quarter of those were measured as diffusivities, which we multiplied by our own heat capacities. For 19 oxide and nitride films the median was 0.8 too, but that range was 0.5 to 1.6, and it predicted the changes between one laboratory's films no better than assuming none. In–Zn and In–Ga–Zn oxides read 0.45 to 0.75, and no oxide of Hf or Zr could be checked. Other temperatures are nearly unchecked, and the cold values can be much lower still, as Si₃N₄'s was at 100 K.", "at_300_k_w_per_m_k": 1.03, "along_x_y_and_z_at_300_k_w_per_m_k": [1.11, 1.02, 0.971], "by_temperature_w_per_m_k": {"100 K": 0.439, "150 K": 0.645, "200 K": 0.807, "250 K": 0.934, "300 K": 1.03, "400 K": 1.18, "500 K": 1.27, "600 K": 1.33}}, "dielectric_response": {"method": "Perturbation theory in r²SCAN+rVV10 by our DFT code, on a shifted 2×2×2 mesh, with the ions' part from the harmonic modes at Γ. One soft mode can dominate that part in a cell.", "known_error": "These weren't themselves checked against measurements. In 356 oxide cells both constants were a median 2% above those of a method in VASP, whose static constant erred by about 25% against measured oxides. That one was 1.6 to 1.8 times too high for five of nine films with much La or Zr, and only 0.4 to 0.6 of the four highest measured constants, those of Nb₂O₅, SrTa₂O₆, LaLuO₃ and a bismuth borate.", "electronic_dielectric_constant": 2.75, "static_dielectric_constant": 6.75, "mean_born_charges_e": {"Al": 2.79, "B": 2.13, "N": -1.94, "O": -1.73}}, "run_times": ["r²SCAN+rVV10 relaxation, perturbation theory with a field and Allen–Feldman sums in our DFT code (103 atoms): 284 s on 16 vCPUs (AMD EPYC)."]}